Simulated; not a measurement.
{"title": "Selective deposition: binding and first reactions of SiHCl₃ [trichlorosilane] on Si(110), with one H on each top Si atom", "notation": "A star marks what is bound to the surface.", "series": [{"series": "Selective deposition: SiHCl₃ [trichlorosilane] on each surface", "what_changes": "the surface"}, {"series": "Selective deposition: each precursor on Si(110), with one H on each top Si atom", "what_changes": "the precursor"}], "method": {"slab": "The slab was cut from the bulk crystal, with 5 atomic layers and an H-capped back. The lowest layer and its H are held. For this record DFT relaxed all but the 24 held atoms of the slab's 84 (Si₆₀H₂₄), in a periodic cell of 11.53 by 10.87 Å at 90° (1.25 nm²) that is 27.5 Å high.", "dft": "Plane-wave PAW DFT, with a cutoff of 510 eV (around which the plane waves fade out), a 2×2 mesh of k-points shifted from Γ by 0.5 and 0.5 of a step, Gaussian smearing of 0.01 eV and a dipole correction. Each gas is one molecule in a box, at the same cutoff. Structures were converged on r²SCAN+rVV10's own forces, to 0.03 eV/Å unless a doubt says otherwise, by our optimiser, in which a learned potential only chooses the next point. Each energy is then a single point with a search for lower electronic states, magnetic ones included. The values in HSE06-D3(BJ), optB88-vdW, rev-vdW-DF2 and ωB97M-V are such single points on r²SCAN+rVV10's structures, and not those methods' own minima or saddles.", "search_for_poses": "Poses of the whole molecule were proposed by the learned potential PET-MAD-S 1.6.0 and another learned potential, from 208 starts and by brief heating. DFT relaxed 6 of the lowest. The bound state is the lowest that stayed whole, of those and of the reactions' own starts, and a lower one may exist.", "search_for_reactions": "The sorts of reaction were chosen by rule, from the molecule's groups and the face's sites. Each was searched with the potential PET-MAD (PET-MAD-S 1.6, learned from r²SCAN without spin), with D3(BJ) added, from many docked starts at a few sites of each kind and from the lowest poses, by climbing from half-made bonds and by driving them. A second search with a learned potential proposed further paths. DFT followed the likeliest paths of the likeliest sorts, going by their tops and by how firmly their products are held. A product is its own path's, and a lower one may lie at another site. A saddle has a negative curvature in DFT, and was followed down on both sides. No barrier was searched for between the gas, the bound state and a path's own start. A lower path, or another reaction altogether, may exist.", "warnings": "The optimiser's points go through the program's interface for dynamics, which can warn of a trajectory's energy whenever the search jumps to an unrelated structure. A real change of electronic state at a given structure shows against its single point, and is then listed as a doubt.", "states": "All of these are r²SCAN+rVV10's, unless a key names another method. An atom's number is its place in the cell, and a bonded neighbour is any atom within about 1.3 times the sum of the covalent radii, which at a saddle can be a mere contact. Energies count from the surface before the step, with any arriving gas far away. An imaginary wavenumber is from DFT's curvature along a direction that the optimiser's model gave, so its size is a lower limit. Bader's charges are left out where their basins were doubtful, and on a slab with covalent bonds between like atoms, where their signs can mislead. Löwdin's are on another scale, and are too positive by the electrons that their orbitals miss, as their mean shows. A slab's gap and edges are those of the whole thin slab at its k-points, surface states and underside included, so they aren't the material's own. Those points omit Γ, so they can overstate even the slab's gap, and serve only to compare states. Where a molecule has no bound empty level, its LUMO is a state of its box. The dipole is the whole cell's, and is positive where its positive end is on top. Lists of vibrations hold the other atoms still, and so can give a smaller imaginary one. Positions are those of the molecule and the atoms that hold it, with the vacuum along +z."}, "known_errors": ["This method's transition states missed our check against measurements: r²SCAN+rVV10 put 18 of 19, mostly of small molecules on silicon and metals, lower against the gas than experiments do, and was off by 0.38 eV on average (76% of their mean size, or 3.7 decades in a rate at 250 °C), and rev-vdW-DF2 by 0.30 eV (59%). A second check judged r²SCAN+rVV10's mean errors by pass marks that we fixed beforehand. Its measurements are mostly of small molecules, and its desorptions mostly of weakly bound ones, near 200 K. The 55 free-energy barriers to desorption from metals were 22% off, mostly too high, which passes, but is no better than guessing one value for all (rev-vdW-DF2 was 30% off, mostly too low, and misses). Without Au and Ag r²SCAN+rVV10's error is 32%, which would miss. The 31 on bare oxides and graphite were 18% off, which passes (rev-vdW-DF2 was 29% off, and misses). The 20 prefactors of desorption were 1.5 decades off, mostly too high, which only just passes, but is no better than guessing one value for all. The 16 free-energy barriers to a first reaction on metals were 26% off, mostly too low, which misses (rev-vdW-DF2 was 26% off, mostly too low, and misses). The 14 free-energy barriers to a layer's decomposition on metals were 51% off, mostly too high, which misses, and is no better than guessing one value for all (rev-vdW-DF2 was 50% off, and misses). The worst was four times too high, in a perfect layer that left its fragments no free site, and 3 more layers gave no value. The 10 chances that a precursor reacts at a collision were 4.2 decades off, too high in 8, which misses, and is no better than guessing one value for all (rev-vdW-DF2 was 4.0 decades off, too high in 8, and misses). About half of those references are our estimates from the dose that saturates a face, whereas the calculation is for its best site. The 12 chances that H₂ or CH₄ reacts at a collision with a metal were 1.6 decades off, too high in 12, which passes (rev-vdW-DF2 was 1.0 decades off, too high in 10, and passes). The 43 full layers' densities were 27% off, which misses. On metals the outcome was right for 42 of 43 molecules that react on heating, and 18 of 27 that leave whole, which misses. Another 5 of its slowest cases hadn't ended. No rate was checked for a precursor of Mo, Ru or Hf, on a native oxide, or for any precursor on a layer.", "In r²SCAN+rVV10, 39 bound states moved by 0.02 eV on average (1% of the binding), and by 0.2 eV at most. The tops of 34 fastest reactions moved by 0.11 eV (11% of the barrier): four were lower by 0.1 to 0.5 eV, and three were higher, the worst by 0.8 and 1.2 eV. Once a slower reaction's top fell by 0.5 eV, which made it the fastest. Both searches share their potentials and their rules for sites, so they can miss the same path.", "Outside the rates, energies are electronic ones, extrapolated to no smearing, with no zero-point, thermal or entropy terms and no spin–orbit coupling. They hold for this slab and coverage, and the slab's size wasn't varied for this case.", "The face is one ideal slab, without steps, defects or impurities other than any that its description names, and it carries one such molecule in each cell.", "These are calculated steps on ideal slabs, and no forecast of whether or where a film grows, even where the methods agree. A rule that we built on such steps called 22 of 50 published cases of selective deposition rightly (44%), where always saying “no selectivity” gets 25."], "binding": {"value": {"quantity": "adsorption energy, which is negative where it binds. With its sign turned it's the barrier to desorption, if none lies in the way of adsorption", "eV": {"r²SCAN+rVV10": -0.29, "HSE06-D3(BJ)": -0.4, "optB88-vdW": -0.41, "rev-vdW-DF2": -0.29, "ωB97M-V": -0.36}, "agreement": "The slab's 5 methods with dispersion agree on the sign, and span 0.12 eV, or 41% of r²SCAN+rVV10's value."}, "relaxed_poses_above_the_lowest_in_r²SCAN+rVV10_eV": "0.00, 0.00, 0.00, 0.01, 0.01, 0.02. These are the relaxations' own energies, before any search for a lower magnetic state.", "held_by": "no bond or hydrogen bond, going by distances", "shortest_distances_Å": {"its Si to the face's H": 3.22}, "states": {"the surface alone": {"bonded_neighbours_Å": {"Si51": "H75 1.50, Si60 2.34, Si58 2.34, Si48 2.35", "H82": "Si58 1.50"}, "loewdin_charges_e": {"Si51": 0.14, "H82": -0.05, "mean of all atoms": 0.04}, "gap_eV": {"r²SCAN+rVV10": 2.07, "HSE06-D3(BJ)": 2.5}, "band_edges_from_the_vacuum_eV": {"r²SCAN+rVV10": {"highest_filled": -5.3, "lowest_empty": -3.23}, "HSE06-D3(BJ)": {"highest_filled": -5.52, "lowest_empty": -3.02}}, "dipole_e_Å": 0.0}, "the free molecule": {"bonded_neighbours_Å": {"Si85": "H86 1.47, Cl87 2.03, Cl88 2.03, Cl89 2.03", "Cl87": "Si85 2.03", "Cl88": "Si85 2.03"}, "loewdin_charges_e": {"Si85": 1.09, "Cl87": -0.22, "Cl88": -0.22, "mean of all atoms": 0.07}, "homo_lumo_gap_eV": {"r²SCAN+rVV10": 7.45, "HSE06-D3(BJ)": 8.21}}, "the bound molecule": {"bonded_neighbours_Å": {"Si51": "H75 1.49, Si60 2.34, Si58 2.34, Si48 2.35", "H82": "Si58 1.49", "Si85": "H86 1.47, Cl89 2.03, Cl88 2.03, Cl87 2.03", "Cl87": "Si85 2.03", "Cl88": "Si85 2.03"}, "loewdin_charges_e": {"Si51": 0.14, "H82": -0.07, "Si85": 1.08, "Cl87": -0.21, "Cl88": -0.21, "mean of all atoms": 0.04}, "gap_eV": {"r²SCAN+rVV10": 2.07, "HSE06-D3(BJ)": 2.5}, "dipole_e_Å": 0.16}}, "vibrations": {"method": "r²SCAN+rVV10, harmonic, with imaginary wavenumbers written as negative", "moving_atoms": "HCl3Si", "zero_point_energy_less_the_reactants_eV": 0.01, "wavenumbers_per_cm": [2300, 802, 801, 589, 588, 487, 247, 172, 171, 48, 42, 38, 23, 13, 9]}, "positions_Å": "Si48 9.61 2.72 12.97; Si51 9.61 4.09 14.88; Si58 7.69 5.44 14.87; Si60 11.53 5.43 14.88; H75 9.60 3.21 16.09; H82 7.69 6.36 16.05; Si85 7.70 6.47 19.27; H86 7.70 6.46 20.73; Cl87 6.03 5.50 18.60; Cl88 9.36 5.52 18.59; Cl89 7.69 8.39 18.60"}, "reactions": [{"sort": "a swap of its Cl for the hydrogen of the face's Si–H", "equation": "Si–H* + SiHCl₃ → Si–Cl* + SiH₂Cl₂", "reacting_bonds": {"where_the_path's_search_began": "at a SiH bonded to three Si", "bonds_to_form": ["Si52–Cl87", "Si85–H76"], "bonds_to_break": ["Si52–H76"], "bonds_free_to_break_or_stay": ["Si85–Cl87"]}, "outcome": "One saddle was found on the path.", "clusters": "A value “on a cluster” is the slab's in ωB97M-V, plus the named method's less ωB97M-V's on H11Cl3Si5, which is cut from each structure around the reacting atoms, with H on its 7 cut bonds. A gas is its own cluster. Those runs are the DFT code's, all-electron and scalar-relativistic, with the functionals in x2c-TZVPPall with added diffuse functions, and with no counterpoise correction. CCSD(T) is on restricted Hartree–Fock orbitals, with a frozen core and frozen natural orbitals, in x2c-TZVPPall, and MP2 adds the step to x2c-QZVPPall with diffuse functions, without extrapolating. Whatever the cluster leaves out, such as most of a molecule's binding by dispersion, stays the hybrid's. As a test of the cut, the change from r²SCAN+rVV10 to ωB97M-V in the barrier differs by 0.02 eV between cluster and slab, or 1% of that value.", "values": [{"quantity": "barrier, from the bound molecule to the highest saddle", "eV": {"r²SCAN+rVV10": 1.91, "HSE06-D3(BJ)": 1.87, "optB88-vdW": 1.84, "rev-vdW-DF2": 1.78, "ωB97M-V": 2.1}, "agreement": "The slab's 5 methods with dispersion span 0.32 eV, or 17% of r²SCAN+rVV10's value."}, {"quantity": "energy of the highest saddle, from the reactants apart", "eV": {"r²SCAN+rVV10": 1.62, "CCSD(T) on a cluster": 1.82, "HSE06-D3(BJ)": 1.47, "optB88-vdW": 1.43, "rev-vdW-DF2": 1.49, "ωB97M-V": 1.75}, "agreement": "The slab's 5 methods with dispersion agree on the sign, and span 0.32 eV, or 20% of r²SCAN+rVV10's value."}, {"quantity": "reaction energy with all the products on the surface, from the reactants apart", "eV": {"r²SCAN+rVV10": -0.23, "CCSD(T) on a cluster": -0.33, "HSE06-D3(BJ)": -0.42, "optB88-vdW": -0.43, "rev-vdW-DF2": -0.3, "ωB97M-V": -0.34}, "agreement": "The slab's 5 methods with dispersion agree on the sign, and span 0.20 eV, or 87% of r²SCAN+rVV10's value."}, {"quantity": "reaction energy with the by-product in the gas, from the reactants apart", "eV": {"r²SCAN+rVV10": 0.04, "CCSD(T) on a cluster": 0.01, "HSE06-D3(BJ)": -0.03, "optB88-vdW": -0.04, "rev-vdW-DF2": -0.01, "ωB97M-V": 0.0}, "agreement": "The slab's 5 methods with dispersion disagree on the sign, and span 0.08 eV, about a value near zero."}, {"quantity": "desorption energy of the by-product, which includes the surface's relaxation afterwards, with no barrier searched for", "eV": {"r²SCAN+rVV10": 0.27, "CCSD(T) on a cluster": 0.34, "HSE06-D3(BJ)": 0.39, "optB88-vdW": 0.39, "rev-vdW-DF2": 0.28, "ωB97M-V": 0.34}, "agreement": "The slab's 5 methods with dispersion agree on the sign, and span 0.12 eV, or 44% of r²SCAN+rVV10's value."}], "states": [{"state": "the path's start", "is": "a minimum", "energy_eV": -0.28, "lengths_Å": {"Si52–Cl87": 4.66, "Si85–H76": 3.19, "Si52–H76": 1.49, "Si85–Cl87": 2.03}, "bonded_neighbours_Å": {"Si52": "H76 1.49, Si57 2.34, Si59 2.34, Si47 2.35", "H76": "Si52 1.49", "Si85": "H86 1.47, Cl87 2.03, Cl89 2.03, Cl88 2.03", "Cl87": "Si85 2.03"}, "loewdin_charges_e": {"Si52": 0.14, "H76": -0.07, "Si85": 1.07, "Cl87": -0.21, "mean of all atoms": 0.04}, "gap_eV": {"r²SCAN+rVV10": 2.07, "HSE06-D3(BJ)": 2.5}, "dipole_e_Å": 0.16}, {"state": "the saddle", "is": "a saddle", "energy_eV": 1.62, "lengths_Å": {"Si52–Cl87": 2.61, "Si85–H76": 1.67, "Si52–H76": 1.69, "Si85–Cl87": 2.2}, "angles_deg": {"H76–Si52–Cl87": 65, "Si85–Cl87–Si52": 81, "Si52–H76–Si85": 137, "Cl87–Si85–H76": 77}, "imaginary_wavenumber_per_cm": 177, "bonded_neighbours_Å": {"Si52": "H76 1.69, Si59 2.34, Si57 2.34, Si47 2.44, Cl87 2.61", "H76": "Si85 1.67, Si52 1.69", "Si85": "H86 1.47, H76 1.67, Cl89 2.07, Cl88 2.07, Cl87 2.20", "Cl87": "Si85 2.20, Si52 2.61"}, "loewdin_charges_e": {"Si52": 0.32, "H76": -0.15, "Si85": 0.98, "Cl87": -0.22, "mean of all atoms": 0.04}, "gap_eV": {"r²SCAN+rVV10": 1.77, "HSE06-D3(BJ)": 2.22}, "dipole_e_Å": -0.31}, {"state": "the path's end", "is": "a minimum", "energy_eV": -0.23, "lengths_Å": {"Si52–Cl87": 2.09, "Si85–H76": 1.47, "Si52–H76": 3.78, "Si85–Cl87": 5.01}, "bonded_neighbours_Å": {"Si52": "Cl87 2.09, Si57 2.34, Si59 2.34, Si47 2.36", "H76": "Si85 1.47", "Si85": "H86 1.47, H76 1.47, Cl89 2.04, Cl88 2.04", "Cl87": "Si52 2.09"}, "loewdin_charges_e": {"Si52": 0.36, "H76": -0.1, "Si85": 0.95, "Cl87": -0.25, "mean of all atoms": 0.04}, "gap_eV": {"r²SCAN+rVV10": 2.07, "HSE06-D3(BJ)": 2.51}, "dipole_e_Å": -0.06}, {"state": "the surface after the step", "is": "a minimum", "lengths_Å": {"Si52–Cl87": 2.09}, "bonded_neighbours_Å": {"Si52": "Cl87 2.09, Si57 2.34, Si59 2.34, Si47 2.35", "Cl87": "Si52 2.09"}, "loewdin_charges_e": {"Si52": 0.37, "Cl87": -0.25, "mean of all atoms": 0.04}, "gap_eV": {"r²SCAN+rVV10": 2.07, "HSE06-D3(BJ)": 2.51}, "band_edges_from_the_vacuum_eV": {"r²SCAN+rVV10": {"highest_filled": -5.46, "lowest_empty": -3.39}, "HSE06-D3(BJ)": {"highest_filled": -5.7, "lowest_empty": -3.19}}, "dipole_e_Å": -0.11}, {"state": "the leaving gas", "is": "a molecule of SiH₂Cl₂", "lengths_Å": {"Si85–H76": 1.47}, "bonded_neighbours_Å": {"H76": "Si85 1.47", "Si85": "H76 1.47, H86 1.47, Cl89 2.04, Cl88 2.04"}, "loewdin_charges_e": {"H76": -0.08, "Si85": 0.97, "mean of all atoms": 0.07}, "homo_lumo_gap_eV": {"r²SCAN+rVV10": 7.38, "HSE06-D3(BJ)": 8.02}}], "vibrations_at_its_top": {"method": "r²SCAN+rVV10, harmonic, with imaginary wavenumbers written as negative", "moving_atoms": "H2Cl3Si2", "zero_point_energy_less_the_reactants_eV": 0.01, "wavenumbers_per_cm": [2241, 1481, 1237, 891, 887, 861, 556, 481, 401, 375, 347, 243, 241, 128, 108, 91, 85, 53, 48, 22, -164]}, "positions_Å": {"the saddle": "Si47 9.61 8.19 13.11; Si52 9.61 9.75 14.99; Si57 7.62 10.97 14.86; Si59 11.60 10.97 14.86; H76 9.61 10.13 16.64; Si85 9.61 9.29 18.08; H86 9.61 8.31 19.18; Cl87 9.60 7.68 16.58; Cl88 11.41 10.24 18.49; Cl89 7.84 10.26 18.50", "the surface after the step": "Si47 9.61 8.15 12.98; Si52 9.61 9.57 14.85; Si57 7.67 10.89 14.87; Si59 11.54 10.89 14.87; Cl87 9.61 8.45 16.61"}}, {"sort": "exchange of its Cl with the face's Si–H", "equation": "Si–H* + SiHCl₃ → Si–SiHCl₂* + HCl", "reacting_bonds": {"where_the_path's_search_began": "at a SiH bonded to three Si, with that group's own hydrogen", "bonds_to_form": ["H82–Cl89", "Si85–Si58"], "bonds_to_break": ["Si58–H82", "Si85–Cl89"]}, "outcome": "One saddle was found on the path. The product has a lower form, which a learned potential found and DFT relaxed, and the way to it wasn't calculated.", "values": [{"quantity": "barrier, from the bound molecule to the highest saddle", "eV": {"r²SCAN+rVV10": 2.5, "HSE06-D3(BJ)": 2.44, "optB88-vdW": 2.46, "rev-vdW-DF2": 2.36, "ωB97M-V": 2.83}, "agreement": "The slab's 5 methods with dispersion span 0.47 eV, or 19% of r²SCAN+rVV10's value."}, {"quantity": "energy of the highest saddle, from the reactants apart", "eV": {"r²SCAN+rVV10": 2.21, "HSE06-D3(BJ)": 2.04, "optB88-vdW": 2.04, "rev-vdW-DF2": 2.07, "ωB97M-V": 2.48}, "agreement": "The slab's 5 methods with dispersion agree on the sign, and span 0.44 eV, or 20% of r²SCAN+rVV10's value."}, {"quantity": "reaction energy with all the products on the surface, from the reactants apart", "eV": {"r²SCAN+rVV10": 0.59, "HSE06-D3(BJ)": 0.3, "optB88-vdW": 0.42, "rev-vdW-DF2": 0.49, "ωB97M-V": 0.56}, "agreement": "The slab's 5 methods with dispersion agree on the sign, and span 0.29 eV, or 49% of r²SCAN+rVV10's value."}, {"quantity": "reaction energy with the by-product in the gas, from the reactants apart", "eV": {"r²SCAN+rVV10": 0.82, "HSE06-D3(BJ)": 0.55, "optB88-vdW": 0.69, "rev-vdW-DF2": 0.71, "ωB97M-V": 0.8}, "agreement": "The slab's 5 methods with dispersion agree on the sign, and span 0.27 eV, or 33% of r²SCAN+rVV10's value."}, {"quantity": "the same, with the product in its settled form", "eV": {"r²SCAN+rVV10": 0.7, "HSE06-D3(BJ)": 0.44, "optB88-vdW": 0.58, "rev-vdW-DF2": 0.61, "ωB97M-V": 0.66}, "agreement": "The slab's 5 methods with dispersion agree on the sign, and span 0.26 eV, or 37% of r²SCAN+rVV10's value."}, {"quantity": "desorption energy of the by-product, which includes the surface's relaxation afterwards, with no barrier searched for", "eV": {"r²SCAN+rVV10": 0.23, "HSE06-D3(BJ)": 0.25, "optB88-vdW": 0.27, "rev-vdW-DF2": 0.22, "ωB97M-V": 0.24}, "agreement": "The slab's 5 methods with dispersion agree on the sign, and span 0.05 eV, or 22% of r²SCAN+rVV10's value."}], "states": [{"state": "the saddle", "is": "a saddle", "energy_eV": 2.21, "lengths_Å": {"H82–Cl89": 1.74, "Si85–Si58": 2.65, "Si58–H82": 1.83, "Si85–Cl89": 2.68}, "angles_deg": {"Si58–H82–Cl89": 156, "Si85–Cl89–H82": 38, "H82–Si58–Si85": 40, "Cl89–Si85–Si58": 82}, "imaginary_wavenumber_per_cm": 808, "bonded_neighbours_Å": {"Si58": "H82 1.83, Si49 2.35, Si51 2.36, Si40 2.38, Si85 2.65", "H82": "Si85 1.71, Si58 1.83", "Si85": "H86 1.47, H82 1.71, Cl88 2.03, Cl87 2.04, Cl89 2.68, Si58 2.65", "Cl89": "Si85 2.68"}, "loewdin_charges_e": {"Si58": 0.1, "H82": 0.09, "Si85": 0.93, "Cl89": -0.41, "mean of all atoms": 0.04}, "gap_eV": {"r²SCAN+rVV10": 2.03, "HSE06-D3(BJ)": 2.46}, "dipole_e_Å": -0.49}, {"state": "the path's end", "is": "a minimum", "energy_eV": 0.59, "lengths_Å": {"H82–Cl89": 1.29, "Si85–Si58": 2.35, "Si58–H82": 4.43, "Si85–Cl89": 4.57}, "bonded_neighbours_Å": {"Si58": "Si49 2.35, Si85 2.35, Si51 2.36, Si40 2.38", "H82": "Cl89 1.29", "Si85": "H86 1.48, Cl87 2.05, Cl88 2.08, Si58 2.35", "Cl89": "H82 1.29"}, "loewdin_charges_e": {"Si58": -0.03, "H82": 0.26, "Si85": 0.78, "Cl89": -0.2, "mean of all atoms": 0.04}, "gap_eV": {"r²SCAN+rVV10": 2.05, "HSE06-D3(BJ)": 2.49}, "dipole_e_Å": -0.27}, {"state": "the surface after the step", "is": "a minimum", "lengths_Å": {"Si85–Si58": 2.36}, "bonded_neighbours_Å": {"Si58": "Si49 2.35, Si51 2.36, Si85 2.36, Si40 2.38", "Si85": "H86 1.48, Cl87 2.05, Cl88 2.06, Si58 2.36"}, "loewdin_charges_e": {"Si58": -0.03, "Si85": 0.79, "mean of all atoms": 0.04}, "gap_eV": {"r²SCAN+rVV10": 2.05, "HSE06-D3(BJ)": 2.49}, "band_edges_from_the_vacuum_eV": {"r²SCAN+rVV10": {"highest_filled": -5.61, "lowest_empty": -3.56}, "HSE06-D3(BJ)": {"highest_filled": -5.86, "lowest_empty": -3.38}}, "dipole_e_Å": -0.22}, {"state": "the settled product", "bonded_neighbours_Å": {"Si58": "Si51 2.35, Si49 2.35, Si40 2.37, Si85 2.37", "Si85": "H86 1.47, Cl88 2.06, Cl87 2.06, Si58 2.37"}, "loewdin_charges_e": {"Si58": -0.04, "Si85": 0.79, "mean of all atoms": 0.04}, "gap_eV": {"r²SCAN+rVV10": 2.05, "HSE06-D3(BJ)": 2.49}, "dipole_e_Å": -0.21}]}, {"sort": "exchange of its H with the face's Si–H", "equation": "Si–H* + SiHCl₃ → Si–SiCl₃* + H₂", "reacting_bonds": {"where_the_path's_search_began": "at a SiH bonded to three Si, with that group's own hydrogen", "bonds_to_form": ["H76–H86", "Si85–Si52"], "bonds_to_break": ["Si52–H76", "Si85–H86"]}, "outcome": "One saddle was found on the path.", "values": [{"quantity": "barrier, from the bound molecule to the highest saddle", "eV": {"r²SCAN+rVV10": 2.51, "HSE06-D3(BJ)": 2.46, "optB88-vdW": 2.57, "rev-vdW-DF2": 2.45, "ωB97M-V": 2.88}, "agreement": "The slab's 5 methods with dispersion span 0.43 eV, or 17% of r²SCAN+rVV10's value."}, {"quantity": "energy of the highest saddle, from the reactants apart", "eV": {"r²SCAN+rVV10": 2.22, "HSE06-D3(BJ)": 2.06, "optB88-vdW": 2.16, "rev-vdW-DF2": 2.15, "ωB97M-V": 2.53}, "agreement": "The slab's 5 methods with dispersion agree on the sign, and span 0.47 eV, or 21% of r²SCAN+rVV10's value."}, {"quantity": "reaction energy with all the products on the surface, from the reactants apart", "eV": {"r²SCAN+rVV10": -0.06, "HSE06-D3(BJ)": -0.29, "optB88-vdW": -0.24, "rev-vdW-DF2": -0.15, "ωB97M-V": -0.06}, "agreement": "The slab's 5 methods with dispersion agree on the sign, and span 0.23 eV, about a value near zero."}, {"quantity": "reaction energy with the by-product in the gas, from the reactants apart", "eV": {"r²SCAN+rVV10": -0.01, "HSE06-D3(BJ)": -0.22, "optB88-vdW": -0.16, "rev-vdW-DF2": -0.1, "ωB97M-V": 0.01}, "agreement": "The slab's 5 methods with dispersion lie on both sides of zero, and span 0.23 eV."}, {"quantity": "desorption energy of the by-product, which includes the surface's relaxation afterwards, with no barrier searched for", "eV": {"r²SCAN+rVV10": 0.04, "HSE06-D3(BJ)": 0.07, "optB88-vdW": 0.08, "rev-vdW-DF2": 0.06, "ωB97M-V": 0.06}, "agreement": "The slab's 5 methods with dispersion agree on the sign, and span 0.04 eV, about a value near zero."}], "states": [{"state": "the saddle", "is": "a saddle", "energy_eV": 2.22, "lengths_Å": {"H76–H86": 1.14, "Si85–Si52": 2.7, "Si52–H76": 1.87, "Si85–H86": 1.64}, "angles_deg": {"Si52–H76–H86": 173, "Si85–H86–H76": 68, "H76–Si52–Si85": 35, "H86–Si85–Si52": 84}, "imaginary_wavenumber_per_cm": 1227, "bonded_neighbours_Å": {"Si52": "H76 1.87, Si59 2.35, Si57 2.35, Si47 2.39, Si85 2.70", "H76": "Si85 1.60, Si52 1.87", "Si85": "H76 1.60, H86 1.64, Cl88 2.05, Cl87 2.05, Cl89 2.10, Si52 2.70", "H86": "Si85 1.64"}, "loewdin_charges_e": {"Si52": -0.01, "H76": 0.1, "Si85": 1.02, "H86": -0.09, "mean of all atoms": 0.04}, "gap_eV": {"r²SCAN+rVV10": 2.04, "HSE06-D3(BJ)": 2.48}, "dipole_e_Å": -0.29}, {"state": "the path's end", "is": "a minimum", "energy_eV": -0.06, "lengths_Å": {"H76–H86": 0.74, "Si85–Si52": 2.36, "Si52–H76": 5.45, "Si85–H86": 4.71}, "bonded_neighbours_Å": {"Si52": "Si57 2.35, Si59 2.35, Si85 2.36, Si47 2.39", "H76": "H86 0.74", "Si85": "Cl87 2.05, Cl88 2.05, Cl89 2.06, Si52 2.36", "H86": "H76 0.74"}, "loewdin_charges_e": {"Si52": -0.03, "H76": 0.02, "Si85": 0.91, "H86": 0.05, "mean of all atoms": 0.04}, "gap_eV": {"r²SCAN+rVV10": 2.06, "HSE06-D3(BJ)": 2.49}, "dipole_e_Å": -0.24}, {"state": "the surface after the step", "is": "a minimum", "lengths_Å": {"Si85–Si52": 2.36}, "bonded_neighbours_Å": {"Si52": "Si59 2.35, Si57 2.35, Si85 2.36, Si47 2.39", "Si85": "Cl87 2.05, Cl88 2.05, Cl89 2.06, Si52 2.36"}, "loewdin_charges_e": {"Si52": -0.03, "Si85": 0.91, "mean of all atoms": 0.04}, "gap_eV": {"r²SCAN+rVV10": 2.06, "HSE06-D3(BJ)": 2.49}, "band_edges_from_the_vacuum_eV": {"r²SCAN+rVV10": {"highest_filled": -5.65, "lowest_empty": -3.59}, "HSE06-D3(BJ)": {"highest_filled": -5.9, "lowest_empty": -3.41}}, "dipole_e_Å": -0.25}]}], "other_sorts_that_were_searched": [{"sort": "scission of its Si–Cl bond", "equation": "SiHCl₃ → SiHCl₂* + Cl*", "outcome": "The potential ranked it behind those above, so DFT didn't follow it."}], "rates": {"about": "Rates are by transition-state theory, from each named method's energies on r²SCAN+rVV10's structures, with a value for each temperature. The spread is the range of the methods' logarithms. rev-vdW-DF2 and optB88-vdW are close kin, so their agreement shows little. Gases are ideal, with their translation, rigid rotation, symmetry number and spin. Calculated vibrations are r²SCAN+rVV10's harmonic ones, of the whole molecule and of the surface's light atoms that it engages. A small imaginary one counts as real, and any under 50 cm⁻¹ is raised to that. Estimated vibrations come from a rule of ours, which turns a gas's rigid motions into soft vibrations and is fitted to calculated ones, so their prefactors are only typical ones. On 919 calculated states, most of them outside that fit, it misses the free energy's thermal part by 12% on average (about 13-fold in a rate at 280 °C), and by far more with bulky ligands, so it's shifted to match a like calculated state where there is one. Every site is taken to cover 0.2 nm², to match the calculated one, to ignore its neighbours and to trap each molecule that strikes it while it's empty. Desorption follows from that by detailed balance. “At once” marks a constant over kT/h, about 10¹³ s⁻¹, where this theory fails and no spread is given. A reaction's rate is how fast an unreacted site is converted for good, if that were its only reaction. A product can fall back until its by-product leaves, or until a further step uses it up, which is assumed to take a second. Only the time that a site spends unreacted is counted, so a rate can exceed that step's. The rate includes the wait for a molecule, so it can't exceed the collisions, and methods that all reach that limit may still differ on the barrier. Tunnelling, other conformers and a weakly bound molecule's free gliding are left out, so the spread isn't the whole error. These are single steps on an ideal face, and not rates of growth.", "celsius": [150, 250, 350, 450], "gas_pressure_Pa": 10, "log10_collisions_with_a_site_per_second": [4.3, 4.3, 4.3, 4.2], "the_whole_molecule": {"vibrations": "calculated", "entropy_of_adsorption_J_per_mol_K_at_250_C_and_1_bar": -148, "desorption": {"log10_rate_constant_per_second": {"r²SCAN+rVV10": ["at once", "at once", "at once", "at once"], "rev-vdW-DF2": ["at once", "at once", "at once", "at once"], "optB88-vdW": [12.2, 12.9, "at once", "at once"], "HSE06-D3(BJ)": [12.4, 13.0, "at once", "at once"], "ωB97M-V": [12.9, "at once", "at once", "at once"]}}, "log10_share_of_sites_taken_if_it_did_not_react": {"r²SCAN+rVV10": [-9.4, -9.8, -10.1, -10.3], "rev-vdW-DF2": [-9.3, -9.8, -10.1, -10.3], "optB88-vdW": [-7.9, -8.6, -9.1, -9.5], "HSE06-D3(BJ)": [-8.0, -8.7, -9.2, -9.5], "ωB97M-V": [-8.6, -9.2, -9.6, -9.8], "spread": [1.5, 1.2, 1.0, 0.8]}}, "reactions": [{"equation": "Si–H* + SiHCl₃ → Si–Cl* + SiH₂Cl₂", "vibrations": "calculated", "over_its_transition_state_from_the_bound_molecule": {"log10_prefactor_per_second_at_250_C": 11.9, "arrhenius_activation_energy_eV_at_250_C": {"r²SCAN+rVV10": 1.9, "rev-vdW-DF2": 1.78, "optB88-vdW": 1.83, "HSE06-D3(BJ)": 1.86, "ωB97M-V": 2.1}, "log10_rate_constant_per_second": {"r²SCAN+rVV10": [-10.8, -6.4, -3.5, -1.4], "rev-vdW-DF2": [-9.3, -5.3, -2.5, -0.5], "optB88-vdW": [-9.9, -5.8, -2.9, -0.9], "HSE06-D3(BJ)": [-10.3, -6.1, -3.2, -1.1], "ωB97M-V": [-13.1, -8.3, -5.1, -2.7], "spread": [3.8, 3.0, 2.6, 2.2]}}, "log10_reverse_rate_constant_per_second": {"r²SCAN+rVV10": [-10.6, -6.5, -3.6, -1.6], "rev-vdW-DF2": [-9.8, -5.8, -3.1, -1.1], "optB88-vdW": [-10.7, -6.5, -3.6, -1.6], "HSE06-D3(BJ)": [-11.0, -6.8, -3.9, -1.8], "ωB97M-V": [-13.4, -8.7, -5.5, -3.2], "spread": [3.6, 2.9, 2.4, 2.1]}, "desorption_of_its_by_product": {"log10_rate_constant_per_second": {"r²SCAN+rVV10": ["at once", "at once", "at once", "at once"], "rev-vdW-DF2": ["at once", "at once", "at once", "at once"], "optB88-vdW": [12.1, 12.8, "at once", "at once"], "HSE06-D3(BJ)": [12.1, 12.8, "at once", "at once"], "ωB97M-V": [12.7, "at once", "at once", "at once"]}}, "log10_chance_that_a_colliding_molecule_reacts_before_it_leaves": {"r²SCAN+rVV10": [-24.5, -20.6, -17.9, -15.9], "rev-vdW-DF2": [-22.9, -19.3, -16.8, -15.0], "optB88-vdW": [-22.2, -18.7, -16.3, -14.6], "HSE06-D3(BJ)": [-22.7, -19.1, -16.7, -14.9], "ωB97M-V": [-26.0, -21.8, -18.9, -16.8], "spread": [3.8, 3.1, 2.6, 2.2]}, "log10_rate_per_site_per_second_if_it_were_the_only_reaction": {"r²SCAN+rVV10": [-20.1, -16.3, -13.6, -11.7], "rev-vdW-DF2": [-18.6, -15.0, -12.6, -10.8], "optB88-vdW": [-17.8, -14.4, -12.1, -10.4], "HSE06-D3(BJ)": [-18.3, -14.8, -12.4, -10.6], "ωB97M-V": [-21.7, -17.5, -14.7, -12.6], "spread": [3.9, 3.1, 2.6, 2.2]}}, {"equation": "Si–H* + SiHCl₃ → Si–SiHCl₂* + HCl", "vibrations": "calculated and estimated", "over_its_transition_state_from_the_bound_molecule": {"log10_prefactor_per_second_at_250_C": 11.9, "log10_rate_constant_per_second": {"r²SCAN+rVV10": [-17.8, -12.1, -8.3, -5.5], "rev-vdW-DF2": [-16.2, -10.8, -7.2, -4.5], "optB88-vdW": [-17.3, -11.7, -7.9, -5.2], "HSE06-D3(BJ)": [-17.2, -11.6, -7.8, -5.1], "ωB97M-V": [-21.8, -15.3, -11.0, -7.8], "spread": [5.6, 4.5, 3.8, 3.3]}}, "log10_rate_per_site_per_second_if_it_were_the_only_reaction": {"r²SCAN+rVV10": [-27.1, -21.9, -18.4, -15.8], "rev-vdW-DF2": [-25.5, -20.6, -17.3, -14.8], "optB88-vdW": [-25.2, -20.4, -17.1, -14.6], "HSE06-D3(BJ)": [-25.2, -20.3, -17.0, -14.6], "ωB97M-V": [-30.3, -24.5, -20.5, -17.7], "spread": [5.1, 4.2, 3.5, 3.1]}}, {"equation": "Si–H* + SiHCl₃ → Si–SiCl₃* + H₂", "vibrations": "calculated and estimated", "over_its_transition_state_from_the_bound_molecule": {"log10_prefactor_per_second_at_250_C": 11.9, "log10_rate_constant_per_second": {"r²SCAN+rVV10": [-17.9, -12.2, -8.4, -5.6], "rev-vdW-DF2": [-17.2, -11.6, -7.9, -5.1], "optB88-vdW": [-18.6, -12.8, -8.8, -6.0], "HSE06-D3(BJ)": [-17.3, -11.7, -8.0, -5.2], "ωB97M-V": [-22.4, -15.8, -11.4, -8.2], "spread": [5.2, 4.2, 3.5, 3.1]}}, "log10_rate_per_site_per_second_if_it_were_the_only_reaction": {"r²SCAN+rVV10": [-27.3, -22.1, -18.5, -15.9], "rev-vdW-DF2": [-26.5, -21.4, -17.9, -15.4], "optB88-vdW": [-26.5, -21.4, -18.0, -15.4], "HSE06-D3(BJ)": [-25.3, -20.5, -17.2, -14.7], "ωB97M-V": [-30.9, -25.0, -21.0, -18.0], "spread": [5.6, 4.5, 3.8, 3.3]}}]}, "run_times": ["placing of the adsorbate's starts, by geometry alone: 2 s on 4 vCPUs (AMD EPYC).", "relaxations with a learned potential, and not DFT, 2 runs (89 atoms): 1 to 15 s each on one shared H100.", "anneals by molecular dynamics, and relaxations with a learned potential, and not DFT, 4 runs (84 to 89 atoms): 10 to 45 s each on one shared H100.", "search for poses with the learned potential PET-MAD-S 1.6.0 and D3 (89 atoms): 1,109 s on 16 vCPUs (AMD EPYC).", "r²SCAN+rVV10 relaxation, with the learned potential PET-MAD choosing the steps, 15 runs (84 to 89 atoms): 30 to 124 s each on 16 vCPUs (AMD EPYC, Intel Xeon).", "r²SCAN+rVV10 single point, with a search for lower electronic states, 19 runs (84 to 89 atoms): 53 to 629 s each on 16 vCPUs (AMD EPYC, Intel Xeon).", "r²SCAN+rVV10 relaxation of a molecule in the DFT code, with the learned potential PET-MAD choosing the steps, 4 runs (2 to 5 atoms): 22 to 125 s each on 8 vCPUs (AMD EPYC, Intel Xeon).", "r²SCAN+rVV10 single point of a molecule in the DFT code, with a search for lower electronic states, 4 runs (2 to 5 atoms): 16 to 159 s each on 8 vCPUs (AMD EPYC, Intel Xeon).", "search for the step's paths with the learned potential PET-MAD and D3(BJ), 4 runs (89 atoms): 1,704 to 4,683 s each on 16 vCPUs (AMD EPYC).", "first guesses at the step's saddles with the learned potential PET-MAD and D3(BJ), 4 runs (89 atoms): 231 to 350 s each on 16 vCPUs (AMD EPYC).", "searches for saddles and their ends with a learned potential, and not DFT, 12 runs (89 atoms): 8 to 228 s each on one shared H100.", "turning groups about their bonds, with no energies, 4 runs: 3 s each on 4 vCPUs (AMD EPYC).", "checks of the proposed structures with the learned potential PET-MAD and D3(BJ), 4 runs (89 atoms): 46 to 53 s each on 8 vCPUs (AMD EPYC).", "r²SCAN+rVV10 search for saddles and their ends in the DFT code, with the learned potential PET-MAD choosing the steps, 3 runs (89 atoms): 685 to 1,410 s each on 32 vCPUs (AMD EPYC, Intel Xeon).", "rev-vdW-DF2 single point of a molecule in the DFT code, with a search for lower electronic states, 4 runs (2 to 5 atoms): 15 to 29 s each on 8 vCPUs (AMD EPYC, Intel Xeon).", "optB88-vdW single point of a molecule in the DFT code, with a search for lower electronic states, 4 runs (2 to 5 atoms): 13 to 19 s each on 8 vCPUs (AMD EPYC, Intel Xeon).", "HSE06-D3(BJ) single point of a molecule in the DFT code, with a search for lower electronic states, 4 runs (2 to 5 atoms): 16 to 34 s each on 8 vCPUs (AMD EPYC, Intel Xeon).", "ωB97M-V single point of a molecule in the DFT code, with a search for lower electronic states, 4 runs (2 to 5 atoms): 28 to 201 s each on 8 vCPUs (AMD EPYC, Intel Xeon).", "rev-vdW-DF2 single point, with a search for lower electronic states, 3 runs (84 to 89 atoms): 33 to 147 s each on 16 vCPUs (AMD EPYC, Intel Xeon).", "optB88-vdW single point, with a search for lower electronic states, 3 runs (84 to 89 atoms): 45 to 64 s each on 16 vCPUs (AMD EPYC, Intel Xeon).", "HSE06-D3(BJ) single point, with a search for lower electronic states, 3 runs (84 to 89 atoms): 248 to 932 s each on 16 vCPUs (AMD EPYC, Intel Xeon).", "ωB97M-V single point, with a search for lower electronic states, 3 runs (84 to 89 atoms): 1,721 to 4,112 s each on 16 vCPUs (AMD EPYC, Intel Xeon).", "rev-vdW-DF2 single points on 4 structures in the DFT code, with a search for lower electronic states, 3 runs (89 atoms): 161 to 573 s each on 16 vCPUs (AMD EPYC, Intel Xeon).", "optB88-vdW single points on 4 structures in the DFT code, with a search for lower electronic states, 3 runs (89 atoms): 167 to 506 s each on 16 vCPUs (AMD EPYC, Intel Xeon).", "HSE06-D3(BJ) single points on 4 structures in the DFT code, with a search for lower electronic states, 3 runs (89 atoms): 872 to 2,679 s each on 16 vCPUs (AMD EPYC, Intel Xeon).", "ωB97M-V single points on 4 structures in the DFT code, with a search for lower electronic states, 3 runs (89 atoms): 4,253 to 8,266 s each on 16 vCPUs (AMD EPYC, Intel Xeon).", "r²SCAN+rVV10 force constants by finite differences in the DFT code, 5 runs (84 to 89 atoms): 102 to 1,118 s each on 16 vCPUs (AMD EPYC, Intel Xeon).", "r²SCAN+rVV10 force constants by finite differences in the DFT code, 2 runs (5 atoms): 105 to 114 s each on 8 vCPUs (AMD EPYC).", "single points of a molecule or a capped cluster in HSE06-D3(BJ), ωB97M-V, r²SCAN+rVV10, in a triple-zeta basis, in the DFT code, 7 runs (5 to 19 atoms): 6 to 28 s each on 8 vCPUs (AMD EPYC, Intel Xeon).", "CCSD(T) of a molecule or a capped cluster in a triple-zeta basis, with MP2 in a quadruple-zeta one, in the DFT code, 4 runs (5 to 14 atoms): 10 to 102 s each on 8 vCPUs (AMD EPYC, Intel Xeon).", "CCSD(T) of a molecule or a capped cluster in a triple-zeta basis, with MP2 in a quadruple-zeta one, in the DFT code, 3 runs (19 atoms): 117 to 210 s each on 16 vCPUs (AMD EPYC, Intel Xeon)."]}